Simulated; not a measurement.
{"what": "Decomposition of Ir(EtCp)(chd) in the gas", "formula": "IrC13H17", "abbreviations": {"EtCp": "ethylcyclopentadienyl, C7H9", "chd": "1,3-cyclohexadiene, C6H8"}, "about": "The first step by which one uncharged molecule falls into two, in the gas, which competes with atomic layer deposition. Routes of several steps, chains of radicals, reactions between molecules and those on surfaces weren't searched, and any of them can be far faster. The molecule is a precursor, a co-reactant or a possible by-product of a cycle that deposits a conductor, and may never have been made. Formulas show which atoms are joined, and no multiple bonds.", "method": {"program": "The DFT code, in Gaussian basis sets, with all electrons and scalar relativity (X2C), but for the values that are marked as in plane waves.", "search": "The learned potential OrbMol-v2 searched each species' shapes, conformers and spins. It also ranked the breaking of every bond outside a ring, and the usual eliminations, in which an atom or group moves through a ring of up to six to another that then leaves. It sought the saddles of up to six with low products. DFT followed the loss of each ligand from a metal, and what the potential found likeliest of the rest. Retro-ene steps, those that break two bonds of a ring, and most within one alkyl group weren't searched.", "structures": "The lowest few forms of each low spin, and the saddles, were relaxed in PBE0-D3(BJ), which also gave the harmonic vibrations. That used x2c-TZVPPall on C and H, and the energies' basis on other atoms.", "energies": "Single points on those structures, each with a search for lower electronic states, in x2c-TZVPPall (quadruple zeta from K on) with added diffuse functions, and with no counterpoise correction. Open shells are unrestricted, and so is a singlet where that lowers it. Each species has the spin that is lowest in ωB97M-V, which is the main method, and a saddle has the molecule's. ωB97M(2) is a double hybrid, which can fail badly for a partly filled d shell.", "CCSD(T)": "On restricted Hartree–Fock orbitals, in x2c-TZVPPall, plus MP2's change on going to x2c-QZVPPall with added diffuse functions. Hf to Hg instead have cc-pwCVTZ-PP and cc-pwCVQZ-PP, with core potentials. The valence is correlated, with any shells just under it. It isn't extrapolated to a complete basis.", "plane_waves": "Four functionals that are used on metals' surfaces are shown for comparison, and enter no rate. They are PAW single points on the same structures and spins, with 10 Å or more between periodic images, and cutoffs centred on 510 or 570 eV. RPBE has no dispersion, and optB88-vdW is close kin to rev-vdW-DF2, so their agreement shows little.", "thermal_terms": "An ideal gas of rigid rotors with unscaled harmonic vibrations, in one conformer. The entropy of modes under about 100 cm⁻¹ is damped by Grimme's formula. All the methods share these terms, and the spin–orbit shift.", "charges_and_bond_orders": "Intrinsic charges come from the DFT code's own form of intrinsic atomic orbitals, and bond orders are Wiberg–Mayer indices in similar orbitals.", "rates": "A channel with a saddle has transition-state theory's rate, with no tunnelling. One without is a rough ceiling, as no path was calculated: the equilibrium constant, times the rate at which its products would rejoin at every collision of hard spheres 5 Å across. That ceiling and kT/h cap every channel. A barrier to rejoining, a change of spin or the need to line up can make the real rate lower by powers of ten. Each is then slowed to 100 Pa of N2 by Lindemann and Hinshelwood's formula, with strong collisions and harmonic states. They're forward rates alone, and an error of 10 kJ/mol changes one 8-fold at 300 °C. The shared entropies' error can be tenfold too, and isn't in the spread."}, "check_against_measurements": "On 36 measured main-group bond enthalpies (nearly all to H, halogens or alkyls, and none of them to Ga or In), ωB97M-V is off by a mean of 10 kJ/mol (3.1%), and passes the marks that were set beforehand. On 25 measured binding enthalpies of neutral ligands (mostly CO on transition metals, and amines and ethers on group 13), ωB97M-V is off by a mean of 13 kJ/mol (12%), and misses the marks that were set beforehand. A check on 9 measured activation energies (of β-hydride elimination from alkyls of B, Al and Ga, and of the decay of SiH4, Si2H6 and GeH4) missed its marks, as only 5 gave a saddle in PBE0. With ωB97M-V added for such saddles, 9 of the same cases give one, and ωB97M-V is off by a mean of 10 kJ/mol (6.3%), and most on Si2H6, whose saddle lies under its products. Its changes between like molecules are 83% off, and too few are clear for a verdict. On 30 measured transition metals' bond enthalpies (nearly all to F, Cl or methyl, and none of them to Zr or Hf), ωB97M-V is off by a mean of 18 kJ/mol (4.8%), and passes the marks that were set beforehand. Those had too few cases like this molecule's fastest channel to check it. Against 5 measured rates of silanes' and aluminium alkyls' eliminations at high pressure, the rates were off by a mean factor of 18.1 in ωB97M-V, 19.8 in PBE0-D3(BJ) and 86.0 in r²SCAN-D4. As free-energy barriers, in ωB97M-V, 8 differences between them of over 0.2 eV (0.68 on average) were 29% off, and 100% had the right sign. So ωB97M-V missed our pass mark (tenfold, with differences under 50% off and 85% right in sign). No transition metal's rate was checked, nor the slowing at low pressure.", "searched": {"starts_of_the_molecule": 42, "channels_ranked_by_the_learned_potential": 24, "saddles_sought": 1, "saddles_that_it_found": 1}, "doubts": ["A cyclic diene can pass its hydrogens to the metal and on to another ligand, or lose them as H2, in several steps, which the total lacks.", "Some of these results are doubtful; see the notes after them."], "channels": [{"reaction": "Ir(EtCp)(chd) → Ir(cyclo[C(CH2)CHCHCHCH])(chd) + CH3", "how": "a covalent bond breaks", "products_less_the_molecule": {"enthalpy_at_298_K_kJ_per_mol": {"ωB97M-V": 343.7, "PBE0-D3(BJ)": 328.5, "r²SCAN-D4": 296.9, "ωB97M(2)": 346.5, "CCSD(T)": 338.2}, "agreement": "They agree on its sign, and span 50 kJ/mol, or 14% of ωB97M-V's.", "the_same_in_plane_waves": {"rev-vdW-DF2": 318.3, "r²SCAN+rVV10": 298.9, "optB88-vdW": 310.6, "RPBE": 278.2}, "spin–orbit_shift_within_those_kJ_per_mol (self-consistent two-component PBE0's)": -0.2, "PBE0-D3(BJ)_entropy_at_298_K_and_1_bar_J_per_mol_K": 173}, "ceiling_on_the_forward_rate_at_300_°C": {"log10_per_s_in_100_Pa_of_N2": {"ωB97M-V": -12.1, "PBE0-D3(BJ)": -10.7, "r²SCAN-D4": -7.8, "ωB97M(2)": -12.3, "CCSD(T)": -11.6}, "in_ωB97M-V": {"at_high_pressure": {"log10_per_s": -12.1, "Arrhenius_energy_kJ_per_mol": 346, "log10_of_the_prefactor_per_s": 19.5}, "log10_of_the_share_of_10_Pa_of_this_reactant_that_this_step_alone_would_split_at_equilibrium": -9.0}}}, {"reaction": "Ir(EtCp)(chd) → Ir(EtCp) + chd", "how": "a ligand leaves the metal", "products_less_the_molecule": {"enthalpy_at_298_K_kJ_per_mol": {"ωB97M-V": 454.4, "PBE0-D3(BJ)": 463.8, "r²SCAN-D4": 450.3, "ωB97M(2)": 496.9, "CCSD(T)": 469.4}, "agreement": "They agree on its sign, and span 47 kJ/mol, or 10% of ωB97M-V's.", "the_same_in_plane_waves": {"rev-vdW-DF2": 448.5, "r²SCAN+rVV10": 454.5, "optB88-vdW": 432.3, "RPBE": 375.9}, "spin–orbit_shift_within_those_kJ_per_mol (self-consistent two-component PBE0's)": -12.6, "PBE0-D3(BJ)_entropy_at_298_K_and_1_bar_J_per_mol_K": 228}, "spin": "Reaching the products' lowest spins needs a change of spin, whose crossing wasn't calculated.", "ceiling_on_the_forward_rate_at_300_°C": {"log10_per_s_in_100_Pa_of_N2": {"ωB97M-V": -19.7, "PBE0-D3(BJ)": -20.5, "r²SCAN-D4": -19.3, "ωB97M(2)": -23.6, "CCSD(T)": -21.1}, "in_ωB97M-V": {"at_high_pressure": {"log10_per_s": -19.7, "Arrhenius_energy_kJ_per_mol": 454, "log10_of_the_prefactor_per_s": 21.7}, "log10_of_the_share_of_10_Pa_of_this_reactant_that_this_step_alone_would_split_at_equilibrium": -12.7}}}, {"reaction": "Ir(EtCp)(chd) → Ir(CH3)(chd) + cyclo[C(CH2)CHCHCHCH]", "how": "C moves from C to Ir through a ring of 4 atoms, and the bond between that Ir and C breaks", "products_less_the_molecule": {"enthalpy_at_298_K_kJ_per_mol": {"ωB97M-V": 353.0, "PBE0-D3(BJ)": 349.8, "r²SCAN-D4": 321.5, "ωB97M(2)": 369.8, "CCSD(T)": 338.4}, "agreement": "They agree on its sign, and span 48 kJ/mol, or 14% of ωB97M-V's.", "the_same_in_plane_waves": {"rev-vdW-DF2": 301.5, "r²SCAN+rVV10": 326.7, "optB88-vdW": 286.7, "RPBE": 236.2}, "spin–orbit_shift_within_those_kJ_per_mol (self-consistent two-component PBE0's)": -2.7, "PBE0-D3(BJ)_entropy_at_298_K_and_1_bar_J_per_mol_K": 203}, "saddle": {"notes": "It's the lowest of 24 tries with the learned potential, refined in PBE0-D3(BJ). Only the potential's own saddle, which lies close by, was followed downhill to both sides. In ωB97M-V's enthalpy it lies below the separate products.", "over_the_molecule": {"enthalpy_at_298_K_kJ_per_mol": {"ωB97M-V": 337.8, "PBE0-D3(BJ)": 324.1, "r²SCAN-D4": 298.3, "ωB97M(2)": 321.7, "CCSD(T)": 312.7}, "agreement": "They agree on its sign, and span 39 kJ/mol, or 12% of ωB97M-V's.", "the_same_in_plane_waves": {"rev-vdW-DF2": 281.2, "r²SCAN+rVV10": 298.4, "optB88-vdW": 276.0, "RPBE": 292.6}, "spin–orbit_shift_within_those_kJ_per_mol (self-consistent two-component PBE0's)": -1.2, "PBE0-D3(BJ)_entropy_at_298_K_and_1_bar_J_per_mol_K": -14}, "in_PBE0-D3(BJ)": {"imaginary_wavenumber_cm⁻¹": 643, "breaking": [{"bond": "C–C", "length_Å": 2.312, "PBE0_order": 0.46}, {"bond": "Ir–C", "length_Å": 2.534, "PBE0_order": 0.1}], "forming": [{"bond": "Ir–C", "length_Å": 2.69, "PBE0_order": 0.29}], "atoms_Å": "Ir 0.000 0.000 0.000; C -0.365 -2.574 0.693; H -0.567 -3.463 0.094; H -1.218 -1.992 0.963; H 0.663 -2.306 0.794; C -0.062 -1.948 2.898; H 0.797 -2.545 3.171; H -1.006 -2.245 3.334; C 0.113 -0.653 2.446; C 1.306 -0.087 1.848; H 2.282 -0.550 1.869; C 1.067 1.262 1.470; H 1.807 1.978 1.149; C -0.331 1.494 1.597; H -0.846 2.419 1.388; C -0.921 0.284 2.049; H -1.975 0.158 2.254; C 0.664 0.639 -1.884; H 1.372 1.454 -1.961; C -0.742 0.873 -1.757; H -1.151 1.875 -1.733; C -1.498 -0.315 -1.504; H -2.531 -0.163 -1.205; C -1.247 -1.546 -2.345; H -1.713 -1.414 -3.329; H -1.739 -2.400 -1.878; C 0.255 -1.795 -2.481; H 0.519 -2.776 -2.084; H 0.558 -1.791 -3.535; C 1.031 -0.736 -1.732; H 2.093 -0.933 -1.623"}}, "forward_rate_at_300_°C": {"log10_per_s_in_100_Pa_of_N2": {"ωB97M-V": -18.3, "PBE0-D3(BJ)": -17.0, "r²SCAN-D4": -14.7, "ωB97M(2)": -16.8, "CCSD(T)": -16.0}, "in_ωB97M-V": {"at_high_pressure": {"log10_per_s": -18.3, "Arrhenius_energy_kJ_per_mol": 346, "log10_of_the_prefactor_per_s": 13.3}, "log10_of_the_share_of_10_Pa_of_this_reactant_that_this_step_alone_would_split_at_equilibrium": -8.7}}}, {"reaction": "Ir(EtCp)(chd) → Ir(chd) + EtCp", "how": "a ligand leaves the metal", "products_less_the_molecule": {"enthalpy_at_298_K_kJ_per_mol": {"ωB97M-V": 532.2, "PBE0-D3(BJ)": 517.6, "r²SCAN-D4": 491.0, "ωB97M(2)": 560.0, "CCSD(T)": 528.0}, "agreement": "They agree on its sign, and span 69 kJ/mol, or 13% of ωB97M-V's.", "the_same_in_plane_waves": {"rev-vdW-DF2": 487.7, "r²SCAN+rVV10": 494.1, "optB88-vdW": 472.2, "RPBE": 414.5}, "spin–orbit_shift_within_those_kJ_per_mol (self-consistent two-component PBE0's)": -9.3, "PBE0-D3(BJ)_entropy_at_298_K_and_1_bar_J_per_mol_K": 221}, "ceiling_on_the_forward_rate_at_300_°C": {"log10_per_s_in_100_Pa_of_N2": {"ωB97M-V": -27.1, "PBE0-D3(BJ)": -25.8, "r²SCAN-D4": -23.4, "ωB97M(2)": -29.7, "CCSD(T)": -26.8}, "in_ωB97M-V": {"at_high_pressure": {"log10_per_s": -27.1, "Arrhenius_energy_kJ_per_mol": 532, "log10_of_the_prefactor_per_s": 21.4}, "log10_of_the_share_of_10_Pa_of_this_reactant_that_this_step_alone_would_split_at_equilibrium": -16.4}}}], "these_channels_together": {"conditions": "10 Pa of the vapour in 100 Pa of N2. In ωB97M-V at 300 °C the fastest is Ir(EtCp)(chd) → Ir(cyclo[C(CH2)CHCHCHCH])(chd) + CH3, which has only a ceiling. It's for single molecules, with no oligomer counted.", "fastest_of_them_at_300_°C": "the same in every method", "log10_of_the_ceiling_on_the_forward_rate_per_s": {"100 °C": {"ωB97M-V": -29.0, "PBE0-D3(BJ)": -26.8, "r²SCAN-D4": -22.4, "ωB97M(2)": -29.4, "CCSD(T)": -28.2}, "200 °C": {"ωB97M-V": -18.7, "PBE0-D3(BJ)": -17.1, "r²SCAN-D4": -13.6, "ωB97M(2)": -19.1, "CCSD(T)": -18.1}, "300 °C": {"ωB97M-V": -12.1, "PBE0-D3(BJ)": -10.7, "r²SCAN-D4": -7.8, "ωB97M(2)": -12.3, "CCSD(T)": -11.6}, "400 °C": {"ωB97M-V": -7.4, "PBE0-D3(BJ)": -6.2, "r²SCAN-D4": -3.8, "ωB97M(2)": -7.6, "CCSD(T)": -7.0}}, "spread_across_methods_in_powers_of_ten": {"100 °C": 6.9, "200 °C": 5.5, "300 °C": 4.5, "400 °C": 3.8}, "°C_at_which_the_ceiling_on_the_forward_rate_reaches_0.01_per_s": {"ωB97M-V": 570, "PBE0-D3(BJ)": 530, "r²SCAN-D4": 455, "ωB97M(2)": 575, "CCSD(T)": 555}, "°C_at_which_Ir(EtCp)(chd) → Ir(cyclo[C(CH2)CHCHCHCH])(chd) + CH3_alone_would_split_1%_of_10_Pa_of_its_reactant_at_equilibrium": {"ωB97M-V": 750, "PBE0-D3(BJ)": 710, "r²SCAN-D4": 615, "ωB97M(2)": 760, "CCSD(T)": 735}}, "species": [{"species": "Ir(EtCp)(chd)", "spin_in_ωB97M-V": "singlet", "spins_relaxed_in_DFT": ["singlet"], "in_PBE0-D3(BJ)": {"ligands": [{"ligand": "EtCp", "count": 1, "distances_Å": {"Ir–C": [2.177, 2.182, 2.202, 2.247, 2.247]}, "summed_bond_order": 1.38, "intrinsic_charge_e": -0.35}, {"ligand": "chd", "count": 1, "distances_Å": {"Ir–C": [2.104, 2.105, 2.12, 2.123]}, "summed_bond_order": 1.97, "intrinsic_charge_e": -0.41}], "centre's_charge_e": {"intrinsic": 0.76, "Bader": 0.54}, "dipole_moment_D": 1.1, "highest_filled_level_eV": -5.66, "orbital_gap_eV": 5.46, "zero_point_energy_kJ_per_mol": 699.5, "entropy_at_298_K_J_per_mol_K": 473, "atoms_Å": "Ir 0.000 0.000 0.000; C -1.513 -2.729 2.183; H -1.606 -3.777 2.470; H -2.259 -2.167 2.747; H -1.756 -2.636 1.124; C -0.110 -2.218 2.457; H 0.623 -2.849 1.948; H 0.107 -2.303 3.528; C 0.121 -0.798 2.049; C 1.392 -0.220 1.750; H 2.328 -0.757 1.723; C 1.212 1.165 1.491; H 1.985 1.868 1.226; C -0.175 1.454 1.617; H -0.634 2.421 1.487; C -0.854 0.248 1.987; H -1.905 0.153 2.205; C 0.622 -0.866 -1.813; H 1.636 -1.215 -1.960; C 0.247 0.492 -2.031; H 0.958 1.241 -2.355; C -1.109 0.768 -1.636; H -1.374 1.821 -1.589; C -2.230 -0.145 -2.079; H -2.476 0.047 -3.131; H -3.127 0.095 -1.504; C -1.823 -1.601 -1.863; H -2.529 -2.104 -1.197; H -1.838 -2.162 -2.805; C -0.441 -1.657 -1.253; H -0.145 -2.635 -0.882"}}, {"species": "Ir(EtCp)", "spin_in_ωB97M-V": "triplet", "spins_relaxed_in_DFT": ["singlet", "triplet", "quintet"], "other_low_spins'_electronic_energies_over_it_kJ_per_mol": {"singlet": {"ωB97M-V": 35.0, "PBE0-D3(BJ)": 27.3, "r²SCAN-D4": 27.6, "ωB97M(2)": 19.5}}, "in_PBE0-D3(BJ)": {"ligands": [{"ligand": "EtCp", "count": 1, "distances_Å": {"Ir–C": [2.066, 2.132, 2.208, 2.296, 2.316]}, "summed_bond_order": 2.13, "intrinsic_charge_e": -0.28}], "centre's_charge_e": {"intrinsic": 0.28, "Bader": 0.1}, "atoms_Å": "Ir 0.000 0.000 0.000; C -0.883 -1.897 3.030; H -1.866 -1.472 3.241; H -0.925 -2.366 2.045; H -0.689 -2.669 3.775; C 0.201 -0.834 3.061; H 1.180 -1.293 2.911; H 0.231 -0.364 4.053; C 0.030 0.249 2.050; C 1.108 1.054 1.486; H 2.160 0.901 1.669; C 0.525 2.109 0.739; H 1.060 2.851 0.168; C -0.889 1.977 0.816; H -1.602 2.597 0.295; C -1.210 0.867 1.631; H -2.201 0.541 1.900"}}, {"species": "chd", "spin_in_ωB97M-V": "singlet", "in_PBE0-D3(BJ)": {"bond_lengths_Å": {"C–H": [1.08, 1.09, 1.1], "C–C": [1.33, 1.46, 1.5, 1.52]}, "atoms_Å": "C 0.000 0.000 0.000; H 0.050 1.006 0.400; C -1.059 -0.330 -0.946; H -1.884 0.361 -1.071; C -0.996 -1.452 -1.667; H -1.762 -1.681 -2.400; C 0.181 -2.370 -1.533; H -0.088 -3.392 -1.805; H 0.949 -2.053 -2.254; C 0.758 -2.335 -0.123; H 0.102 -2.897 0.558; H 1.725 -2.841 -0.098; C 0.875 -0.931 0.388; H 1.640 -0.699 1.121"}}, {"species": "Ir(chd)", "spin_in_ωB97M-V": "doublet", "spins_relaxed_in_DFT": ["doublet", "quartet"], "in_PBE0-D3(BJ)": {"ligands": [{"ligand": "chd", "count": 1, "distances_Å": {"Ir–C": [2.036, 2.036, 2.157, 2.157]}, "summed_bond_order": 2.56, "intrinsic_charge_e": -0.12}], "centre's_charge_e": {"intrinsic": 0.12, "Bader": 0.04}, "atoms_Å": "Ir 0.000 0.000 0.000; C 2.060 0.180 -0.614; H 2.380 0.109 -1.646; C 1.646 1.393 -0.048; H 1.629 2.313 -0.618; C 1.027 1.232 1.254; H 0.490 2.097 1.636; C 1.739 0.404 2.303; H 2.584 0.973 2.707; H 1.052 0.225 3.131; C 2.191 -0.924 1.683; H 3.276 -1.060 1.760; H 1.729 -1.765 2.203; C 1.777 -0.967 0.229; H 1.867 -1.941 -0.248"}}, {"species": "EtCp", "spin_in_ωB97M-V": "doublet", "in_PBE0-D3(BJ)": {"bond_lengths_Å": {"C–H": [1.08, 1.09, 1.1], "C–C": [1.35, 1.39, 1.4, 1.46, 1.48, 1.52]}, "atoms_Å": "C 0.000 0.000 0.000; H -0.843 0.594 -0.357; H 0.036 -0.917 -0.590; H 0.913 0.562 -0.199; C -0.134 -0.306 1.480; H -0.119 0.625 2.061; H 0.746 -0.861 1.832; C -1.345 -1.070 1.862; C -1.663 -1.466 3.232; H -1.051 -1.243 4.094; C -2.834 -2.144 3.212; H -3.352 -2.575 4.056; C -3.292 -2.197 1.829; H -4.203 -2.675 1.494; C -2.373 -1.539 1.029; H -2.433 -1.409 -0.040"}}, {"species": "Ir(cyclo[C(CH2)CHCHCHCH])(chd)", "spin_in_ωB97M-V": "doublet", "spins_relaxed_in_DFT": ["doublet"], "in_PBE0-D3(BJ)": {"ligands": [{"ligand": "cyclo[C(CH2)CHCHCHCH]", "count": 1, "distances_Å": {"Ir–C": [2.172, 2.177, 2.19, 2.257, 2.33]}, "summed_bond_order": 1.35, "intrinsic_charge_e": -0.39}, {"ligand": "chd", "count": 1, "distances_Å": {"Ir–C": [2.101, 2.11, 2.12, 2.125]}, "summed_bond_order": 1.97, "intrinsic_charge_e": -0.36}], "centre's_charge_e": {"intrinsic": 0.75, "Bader": 0.54}, "atoms_Å": "Ir 0.000 0.000 0.000; C 2.081 0.086 2.652; H 2.792 0.899 2.671; H 2.408 -0.894 2.970; C 0.774 0.286 2.179; C -0.266 -0.706 2.056; H -0.166 -1.740 2.348; C -1.465 -0.085 1.601; H -2.433 -0.549 1.504; C -1.147 1.285 1.331; H -1.835 2.029 0.962; C 0.215 1.507 1.666; H 0.740 2.445 1.585; C 1.353 -0.708 -1.457; H 2.405 -0.822 -1.231; C 0.799 0.543 -1.865; H 1.408 1.429 -1.990; C -0.636 0.521 -1.954; H -1.112 1.491 -2.062; C -1.337 -0.614 -2.664; H -2.404 -0.566 -2.439; H -1.243 -0.486 -3.749; C -0.749 -1.950 -2.211; H -0.361 -2.521 -3.063; H -1.518 -2.572 -1.747; C 0.357 -1.712 -1.207; H 0.711 -2.604 -0.699"}}, {"species": "CH3", "spin_in_ωB97M-V": "doublet", "in_PBE0-D3(BJ)": {"bond_lengths_Å": {"C–H": [1.08]}, "atoms_Å": "C 0.000 0.000 0.000; H 0.208 0.568 0.894; H -0.318 -1.029 0.076; H 0.110 0.460 -0.970"}}, {"species": "Ir(CH3)(chd)", "spin_in_ωB97M-V": "singlet", "spins_relaxed_in_DFT": ["singlet"], "in_PBE0-D3(BJ)": {"ligands": [{"ligand": "CH3", "count": 1, "distances_Å": {"Ir–C": [2.026]}, "summed_bond_order": 0.76, "intrinsic_charge_e": -0.4}, {"ligand": "chd", "count": 1, "distances_Å": {"Ir–C": [2.043, 2.043, 2.16, 2.161]}, "summed_bond_order": 2.38, "intrinsic_charge_e": -0.09}], "centre's_charge_e": {"intrinsic": 0.5, "Bader": 0.43}, "atoms_Å": "Ir 0.000 0.000 0.000; C 0.538 -1.902 0.441; H -0.142 -2.252 1.236; H 0.556 -2.654 -0.348; H 1.541 -1.854 0.897; C -1.217 1.742 -0.392; H -1.773 2.250 0.385; C 0.117 2.052 -0.667; H 0.651 2.813 -0.114; C 0.756 1.098 -1.548; H 1.840 1.164 -1.613; C 0.058 0.699 -2.830; H 0.573 -0.165 -3.253; H 0.145 1.510 -3.562; C -1.406 0.359 -2.528; H -2.096 0.989 -3.101; H -1.622 -0.675 -2.801; C -1.670 0.535 -1.049; H -2.615 0.129 -0.697"}}, {"species": "cyclo[C(CH2)CHCHCHCH]", "spin_in_ωB97M-V": "singlet", "in_PBE0-D3(BJ)": {"bond_lengths_Å": {"C–H": [1.08], "C–C": [1.34, 1.35, 1.47]}, "atoms_Å": "C 0.000 0.000 0.000; H 0.631 -0.708 0.524; H 0.177 0.136 -1.060; C -0.958 0.679 0.636; C -1.875 1.660 0.051; H -1.878 1.952 -0.988; C -2.681 2.106 1.033; H -3.470 2.838 0.933; C -2.323 1.437 2.288; H -2.811 1.609 3.237; C -1.302 0.590 2.058; H -0.804 -0.052 2.769"}}], "relaxed_again_in_plane_waves": {"method": "From the same search, relaxed in rev-vdW-DF2 with the spin held, and with vibrations by finite differences. Its entropy is harmonic, at 1 bar, with softer modes raised to 50 cm⁻¹.", "species": [{"species": "Ir(EtCp)(chd)", "in_rev-vdW-DF2": {"spin": "singlet", "entropy_at_298_K_J_per_mol_K": 485, "wavenumbers_cm⁻¹_(imaginary_as_negative)": "33 77 92 109 123 162 222 248 256 297 340 381 397 414 425 448 512 564 575 599 624 637 768 773 791 794 812 818 836 840 855 862 867 878 888 930 966 993 997 1004 1014 1029 1038 1044 1044 1063 1087 1118 1164 1190 1209 1223 1238 1251 1293 1301 1306 1340 1359 1364 1376 1384 1395 1398 1427 1432 1443 1450 1451 1461 2896 2910 2911 2947 2950 2955 2968 3013 3015 3024 3026 3072 3086 3132 3137 3150 3156"}}]}, "notes_on_the_results": {"doubts": ["ωB97M-V's barrier of Ir(EtCp)(chd) → Ir(CH3)(chd) + cyclo[C(CH2)CHCHCHCH] is 25 kJ/mol above CCSD(T)'s 325 (both electronic), so the main value is unsure."]}, "run_times": ["search over shapes, conformers and spins, with the learned potential OrbMol-v2, 2 runs (27 to 31 atoms): 146 to 227 s each on 16 vCPUs (AMD EPYC).", "rev-vdW-DF2 relaxations and vibrations in plane waves, in the DFT code (31 atoms): 2,113 s on 16 vCPUs (AMD EPYC).", "single points in four functionals in plane waves, in the DFT code, 4 runs (27 to 31 atoms): 93 to 146 s each on 16 vCPUs (AMD EPYC).", "PBE0-D3(BJ) relaxations and vibrations, in the DFT code, 2 runs (27 to 31 atoms): 553 to 665 s each on 16 vCPUs (AMD EPYC).", "single points in four functionals, with PBE0's charges and bond orders, in the DFT code, 3 runs (27 to 31 atoms): 196 to 265 s each on 16 vCPUs (AMD EPYC).", "survey of the ways to fall apart, with the learned potential OrbMol-v2 (31 atoms): 84 s on 16 vCPUs (AMD EPYC).", "PBE0 single points without and with spin–orbit coupling, in the DFT code, 2 runs (31 atoms): 18 to 41 s each on 16 vCPUs (AMD EPYC).", "CCSD(T) in a triple-zeta basis, and MP2 in a quadruple-zeta one, in the DFT code, 3 runs (27 to 31 atoms): 107 to 216 s each on one H200.", "search over shapes, conformers and spins, with the learned potential OrbMol-v2, 7 runs (4 to 19 atoms): 16 to 269 s each on 4 vCPUs (AMD EPYC).", "PBE0-D3(BJ) relaxations and vibrations, in the DFT code, 4 runs (15 to 19 atoms): 66 to 1,252 s each on 8 vCPUs (AMD EPYC).", "single points in four functionals, with PBE0's charges and bond orders, in the DFT code, 5 runs (15 to 19 atoms): 60 to 893 s each on 8 vCPUs (AMD EPYC).", "PBE0 single points without and with spin–orbit coupling, in the DFT code, 4 runs (15 to 27 atoms): 56 to 275 s each on 8 vCPUs (AMD EPYC, Intel Xeon).", "CCSD(T) in a triple-zeta basis, and MP2 in a quadruple-zeta one, in the DFT code, in which at least one calculation stopped for want of memory (17 atoms): 500 s on 32 vCPUs (AMD EPYC).", "CCSD(T) in a triple-zeta basis, and MP2 in a quadruple-zeta one, in the DFT code (17 atoms): 2,277 s on 60 vCPUs (Intel Xeon).", "single points in four functionals in plane waves, in the DFT code, 7 runs (4 to 19 atoms): 67 to 198 s each on 8 vCPUs (AMD EPYC).", "PBE0-D3(BJ) relaxations and vibrations, in the DFT code, 3 runs (4 to 14 atoms): 8 to 45 s each on 4 vCPUs (AMD EPYC).", "single points in four functionals, with PBE0's charges and bond orders, in the DFT code, 3 runs (4 to 14 atoms): 8 to 57 s each on 4 vCPUs (AMD EPYC).", "PBE0 single points without and with spin–orbit coupling, in the DFT code, 4 runs (4 to 16 atoms): 3 to 35 s each on 4 vCPUs (AMD EPYC).", "CCSD(T) in a triple-zeta basis, and MP2 in a quadruple-zeta one, in the DFT code, 3 runs (12 to 16 atoms): 19 to 427 s each on 16 vCPUs (AMD EPYC).", "CCSD(T) in a triple-zeta basis, and MP2 in a quadruple-zeta one, in the DFT code, in which at least one calculation stopped for want of memory (15 atoms): 291 s on 16 vCPUs (AMD EPYC).", "CCSD(T) in a triple-zeta basis, and MP2 in a quadruple-zeta one, in the DFT code, 2 runs (15 to 19 atoms): 388 to 792 s each on 32 vCPUs (AMD EPYC).", "CCSD(T) in a triple-zeta basis, and MP2 in a quadruple-zeta one, in the DFT code (4 atoms): 4 s on 4 vCPUs (AMD EPYC).", "search for a saddle point, with the learned potential OrbMol-v2 (31 atoms): 701 s on 16 vCPUs (AMD EPYC).", "PBE0-D3(BJ) saddle search and vibrations, in the DFT code (31 atoms): 316 s on 16 vCPUs (AMD EPYC)."]}